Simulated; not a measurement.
{"formula": "Y4Co", "space_group": "Fdd2", "property": "orbital make-up of the electronic states", "method": {"name": "r²SCAN, with Löwdin's projections of the states", "program": "our DFT code", "known_error": "In our tests on 61 crystals, our DFT code and VASP agreed within 0.05 eV on a centre and 1 point on a share nine times in ten, but another choice of orbitals often changes a share by 10 to 60% of itself, and typically moves a centre by 0.1 eV, or by 0.3 for an early metal's d and 0.7 for a metal's p."}, "notes": ["Our DFT code projects the states on free atoms' orbitals, made orthogonal by Löwdin's method, and our own script averages over energy, so counts and shares are approximate.", "A shell's centre is the mean energy of the middle 80% of its filled states, over all its element's atoms, and its marks are the means around their 10% and 90% points. Its count includes its share of the bonds, so a formally empty shell has one too.", "Energies are from the Fermi level, and states are counted down to −12 eV, or −17 for Y 4d. A shell may have gaps between its marks, so its centre is a mean and needn't be a level. Weight in a distant band can pull a mark far out, and the centre too.", "Densities of states are of both spins, and are converged to about 5%, except beside narrow peaks and in dips. Those at the Fermi level are averaged over about 0.1 eV, so beside a steep edge they take in its tail.", "The rest of the states lies in shells that aren't named, such as most elements' outer s, or in no orbital, as between the atoms. Most metals' empty p shells aren't projected on, so their neighbours' counts and shares take in part of that weight.", "The d shell of Y is wide enough to take in part of the neighbours' states, so its weight in the filled states and at the Fermi level can be too high.", "The remaining notes are on the crystal's structure and ground state.", "r²SCAN puts the magnetic metals Cr, Fe and Co too low in energy beside many of their compounds, so one that has been made can seem unstable, most of all where that element is among its competing phases."], "caution": "The crystal's structure or ground state is in some doubt; see the notes after the results.", "values": {"filled_shells": {"Y 4d": {"electrons_per_atom": 2.0, "centre_eV": -1.38, "lower_mark_eV": -2.5, "upper_mark_eV": -0.2}, "Co 3d": {"electrons_per_atom": 8.0, "centre_eV": -1.89, "lower_mark_eV": -2.3, "upper_mark_eV": -1.3}}, "states_at_the_fermi_level_per_eV_per_atom": 0.93, "mean_states_per_eV_per_atom_in_ranges_from_the_fermi_level": {"−1.5 to 0 eV": 0.85, "−0.3 to 0 eV": 0.94, "0 to 0.3 eV": 1.14, "0 to 1.5 eV": 1.43}, "shares_at_the_fermi_level_percent": {"Y 4d": 75, "Co 3d": 9, "the rest": 16}, "states_at_the_fermi_level_per_eV_per_atom_of_its_element": {"Y 4d": 0.87, "Co 3d": 0.43}}, "structure": {"cell": {"a": 12.452, "b": 12.87, "c": 7.355}, "sites": [["Y", "16b", 0.1188, 0.1679, 0], ["Y", "16b", 0.1207, 0.1668, 0.5072], ["Co", "8a", 0, 0, 0.5088]], "relaxed_in": "r²SCAN", "starting_structure": "a calculated one from the Alexandria database"}, "ground_state": {"method": "r²SCAN", "program": "our DFT code", "energy_above_hull_meV_per_atom": 69, "magnetic_order": "ferromagnetic", "kind_of_order_is_decided_in_this_method": false}, "notes_on_the_results": {"notes": ["Within 1.5 eV of the Fermi level the density of states, per eV and atom and averaged over about 0.1 eV, is highest (1.66) at +1.20 eV. Within 1.5 eV of the Fermi level it is lowest (0.74) at −0.70 eV.", "The remaining notes are on the crystal's structure and ground state.", "The magnetic order is undecided, since the lowest states are too close to rank with confidence. DFT often gives a metal weak moments that the real one lacks, so this one's may not be real."]}, "run_times": {"this_property": ["Our DFT code, r²SCAN single point with density of states, 2 runs (10 atoms, 6×6×6 k-mesh, 12×12×12 k-mesh for the density of states, spin-polarised): 3.1 to 4.0 min each on 16 vCPUs (AMD EPYC)."]}}